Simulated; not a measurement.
{"formula": "CuIn5S8", "space_group": "F-43m", "property": "effective masses", "method": {"name": "r²SCAN without spin–orbit coupling or phonons, as the bare bands' conductivity masses, averaged over each edge's carriers at 300 K", "program": "The DFT code and BoltzTraP2 26.3.1"}, "notes": ["The distance to the next band is the least at one k-point, among the states within 0.1 eV of the edge.", "Coordinates of k are in the reciprocal axes of the conventional cell.", "The remaining notes are on the crystal's structure and ground state.", "r²SCAN puts Cu's and Ag's filled d levels too high, so such a compound's gap is typically 0.6 to 1.1 eV too narrow, and can close."], "caution": "Some of these results are doubtful; see the notes after them.", "values": {"electron_mass_mₑ": 0.14, "electron_density_of_states_mass_mₑ": 0.13, "effective_density_of_conduction_states_at_300_K_per_cm3": 1.2e+18, "conduction_bottom_at": "Γ", "distance_to_the_next_conduction_band_eV": 0.85, "hole_mass_mₑ": 1.9, "hole_density_of_states_mass_mₑ": 11, "effective_density_of_valence_states_at_300_K_per_cm3": 8.9e+20, "valence_top_at": "near k = (0.4, 0.4, 0)", "distance_to_the_next_valence_band_eV": 0.0}, "measured": ["Measured on CuIn5S8 (alloy, Fd-3m): electron mass 0.2 m_e (fit to temperature-dependent Hall data)."], "structure": {"cell": {"a": 10.729}, "sites": [["Cu", "4a", 0, 0, 0], ["In", "4c", 0.25, 0.25, 0.25], ["In", "16e", 0.6313, 0.6313, 0.6313], ["S", "16e", 0.3839, 0.3839, 0.3839], ["S", "16e", 0.8732, 0.8732, 0.8732]], "relaxed_in": "r²SCAN", "starting_structure": "a calculated one from the Materials Project"}, "ground_state": {"method": "r²SCAN", "program": "dft", "energy_above_hull_meV_per_atom": 0, "magnetic_order": "none"}, "notes_on_the_results": {"notes": ["The gap of these bands, 0.38 eV, is well under HSE06's with spin–orbit coupling, 1.08, so a light band's mass is probably too light.", "The remaining notes are on the crystal's structure and ground state.", "Learned potentials relaxed some other structures of this formula and put them higher, and DFT didn't calculate them, so one may still be lower."], "on_the_method": {"known_error": "These bands' gap is far from HSE06's, which our tests don't cover, and a light band's mass can then be off by a factor of two or more."}}, "run_times": {"this_property": ["r²SCAN single point with band energies, 2 runs (14 atoms, 4×4×4 k-mesh): 10 s (bands at 1 k-point) and 18 s (bands at 16 k-points) on 4 vCPUs (AMD EPYC).", "r²SCAN single point with band energies, 5 runs (14 atoms, 4×4×4 k-mesh): from 16 s (bands at 84 k-points) to 27 s (bands at 320 k-points) on 16 vCPUs (AMD EPYC), summing to 1.8 min.", "BoltzTraP2, band interpolation and Boltzmann transport (14 atoms, 4 bands, 425 irreducible k-points): 12 s on 4 vCPUs (AMD EPYC).", "Together these used 31 vCPU-minutes."]}}